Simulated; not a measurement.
{"formula": "Sr3RhGe3", "space_group": "Cmcm", "property": "plasma frequency and Fermi velocity", "method": {"name": "r²SCAN", "program": "The DFT code and BoltzTraP2 26.3.1", "known_error": "In our tests on 28 metals, its plasma frequencies missed the measured ones by 13% in the median and were mostly too high, most of all in the magnets Fe and FeSn, at 1.7 and 2.6 times the measured."}, "notes": ["BoltzTraP2 interpolated the bands from 303 irreducible k-points. The sums over the Fermi surface are at 300 K, without spin–orbit coupling. The plasma frequency is Drude's, unscreened. All electrons are taken to have one mean free path λ, which isn't calculated. Correlations that make electrons heavier are left out."], "values": {"plasma_frequency_eV": 2.41, "rms_fermi_velocity_1e5_m_per_s": 3.23, "resistivity_times_mean_free_path_1e-16_ohm_m2": 28.4, "lowest_plasma_frequency_eV": 1.03, "highest_plasma_frequency_eV": 3.42, "resistivity_times_mean_free_path_along_best_axis_1e-16_ohm_m2": 14.1, "resistivity_times_mean_free_path_along_worst_axis_1e-16_ohm_m2": 152}, "structure": {"cell": {"a": 4.391, "b": 11.331, "c": 14.137}, "sites": [["Sr", "4c", 0, 0.0115, 0.25], ["Sr", "8f", 0, 0.2715, 0.602], ["Rh", "4a", 0, 0, 0], ["Ge", "4c", 0, 0.3087, 0.25], ["Ge", "8f", 0, 0.4402, 0.0854]], "relaxed_in": "r²SCAN", "starting_structure": "a calculated one from the Alexandria database"}, "ground_state": {"method": "r²SCAN", "program": "dft", "energy_above_hull_meV_per_atom": 120, "magnetic_order": "none"}, "notes_on_the_results": {"notes": ["The plasma frequency is 3.42 eV along a, 2.17 along c and 1.03 along b, with a root mean square of 2.41. On their own k-mesh, these sums have 0.54 states per eV and atom at the Fermi level.", "The resistivity times λ is 14.1 × 10⁻¹⁶ Ω m² along a, 35.9 along c and 152 along b, with a harmonic mean of 28.4."]}, "run_times": {"this_property": ["r²SCAN single point with band energies, 5 runs (14 atoms, 180 k-points): from 9 s (bands at 60 k-points) to 74 s (bands at 320 k-points) on 16 vCPUs, summing to 2.9 min.", "BoltzTraP2, band interpolation and Boltzmann transport, 3 runs (14 atoms, 7 bands): from 3 s (60 irreducible k-points) to 4 s (303 irreducible k-points) on 4 vCPUs (AMD EPYC), summing to 10 s.", "Together these used 46 vCPU-minutes."]}}